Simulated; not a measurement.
{"formula": "FeRh5Ga4", "space_group": "P4/mmm", "property": "magnetic ground state among collinear orders", "method": {"name": "r²SCAN", "program": "dft", "known_error": "On metals of V to Ni other than oxides and halides in our tests, it told rightly whether a magnet has a net moment or is an antiferromagnet in 82 of 96, made strong magnets' net moments 14% too large on average, and gave moments to 13 of 22 that have no magnetic order. Its competing phases and elements may have used any of our builds. Put on one zero, their energies agreed within 0.13 meV per atom in nine of ten, but about one magnetic run in fifty ended in another state."}, "notes": ["The moments are spins alone, and a site's is that within a sphere whose radius is about 0.4 of its atom's shortest bond.", "A label such as Rh2 counts that element's sites, in the structure's order.", "r²SCAN puts the magnetic metals Cr, Fe and Co too low in energy beside many of their compounds, so one that has been made can seem unstable, most of all where that element is among its competing phases.", "Plain r²SCAN's moments in the antiferromagnetic metals that we tested were about right where the measured ones are large, but 1 to 2 μB too high where those are about 2 μB or less. Plain r²SCAN also gives moments, small or large, to many metals that have no magnetic order."], "caution": "Some of these results are doubtful; see the notes after them.", "values": {"magnetic_order": "antiferromagnetic", "kind_of_order_is_decided_in_this_method": false, "net_moment_μB_per_formula_unit": 0.0, "site_moments_μB": {"Fe": [3.4, -3.4], "Rh2": [0.51, -0.51]}, "list_of_orders": [{"order": "the ground state's order (spins opposed in none of the Fe–Fe pairs at 3.00 Å and all at 14.98 Å)", "energy_meV_per_magnetic_atom": -4.5}, {"order": "parallel spins", "energy_meV_per_magnetic_atom": 0}, {"order": "spins opposed in none of the Fe–Fe pairs at 3.00 Å and half at 14.98 Å", "energy_meV_per_magnetic_atom": 2.5}, {"order": "spins opposed in 1/4 of the Fe–Fe pairs at 3.00 Å and none at 14.98 Å", "energy_meV_per_magnetic_atom": 80}, {"order": "spins opposed in all of the Fe–Fe pairs at 3.00 Å and none at 14.98 Å", "energy_meV_per_magnetic_atom": 101}]}, "structure": {"cell": {"a": 3, "c": 14.984}, "sites": [["Fe", "1a", 0, 0, 0], ["Rh", "1d", 0.5, 0.5, 0.5], ["Rh", "2h", 0.5, 0.5, 0.1005], ["Rh", "2h", 0.5, 0.5, 0.3004], ["Ga", "2g", 0, 0, 0.1979], ["Ga", "2g", 0, 0, 0.3995]], "relaxed_in": "r²SCAN", "starting_structure": "a calculated one from the Alexandria database"}, "ground_state": {"method": "r²SCAN", "program": "dft", "energy_above_hull_meV_per_atom": 17}, "notes_on_the_results": {"notes": ["By their coarse meshes of k-points, the list's energies can be several meV off.", "The magnetic order is undecided, since the lowest states are too close to rank with confidence. One of them has a net moment of 4.3 μB per formula unit, and the values are for another. Spins are parallel out to 13.42 Å, and opposed in all of the Fe–Fe pairs at 14.98 Å and in none at 15.00 Å. The spins form alternating (001) layers, 15.0 Å apart.", "No state is clearly lower than this one, of those found from 11 collinear starts. The list's distances and energies, per Fe, are from rougher runs with fewer k-points, on the structure relaxed from parallel spins. With the full k-points, and relaxed only where that promised a gain, this state lies 4.0 meV per Fe above parallel spins. That is within these runs' error. Relaxing this order promised next to no gain, so its structure is the one to which the parallel start relaxed. The comparison of the orders is on one k-mesh for both, which isn't that of this state's other results. The list leaves out further states, from +102 up."]}}